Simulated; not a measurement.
{"formula": "TiSe2", "space_group": "P-3m1", "property": "the optical frequencies, with the atoms that move in each", "method": {"name": "lattice dynamics at Γ, starting from the crystal as relaxed in BLYP", "program": "our DFT code", "run_in": "BLYP", "as_run": ["Our DFT code calculated the vibrations at Γ by perturbation theory in BLYP, for the relaxed crystal."], "in_general": "The harmonic frequencies at the zone centre of the primitive cell are calculated in the ground state's own method and magnetic order, for a metal or an insulator. They leave out the longitudinal shift, anharmonicity and the rest of the zone, so they can't show that a crystal is stable. Against 15 or more crystals' measurements, r²SCAN's and HSE06's highest frequency was typically 2 or 3% off, more if soft. Our DFT code gives the force constants, or VASP the forces on displaced atoms, from which our own scripts take them. The scripts impose the crystal's symmetry and the acoustic sum rule, and find the modes."}, "notes": ["Our DFT code calculated the vibrations at Γ by perturbation theory in BLYP, for the relaxed crystal."], "caution": "Some of these results are doubtful; see the notes after them.", "values": {"lowest_optical_vibration_at_Γ_in_cm⁻¹": 67, "highest_vibration_at_Γ_without_the_longitudinal_shift_in_cm⁻¹": 267}, "structure": {"cell": {"a": 3.647, "c": 11.201}, "sites": [["Ti", "1a", 0, 0, 0], ["Se", "2d", "1/3", "2/3", 0.1365]], "relaxed_in": "BLYP", "starting_structure": "a measured one from the Crystallography Open Database"}, "notes_on_the_results": {"notes": ["Optical vibrations at Γ in cm⁻¹, each with the element that has the largest share of its kinetic energy: 67 (×2, 77% Ti), 128 (×2, 100% Se), 181 (100% Se), 267 (77% Ti).", "Each element's frequency in cm⁻¹, if one of its atoms moved in every primitive cell, all in step, with the other atoms held, as a root mean square over sites and directions: Ti 144 and Se 119. That leaves out the forces between an atom and its own copies, the nearest 3.6 Å away, so an atom that moved alone could be far faster. The root mean square of all the frequencies at Γ, with the three acoustic ones as zero, is 128 cm⁻¹."], "on_the_method": {"caveats": ["Its layers, chains or molecules are all but unbound in this functional, so its volume probably depends on where the relaxation stopped."]}}, "run_times": {"this_calculation": ["Our DFT code, BLYP DFPT Γ-point phonons with their ground state (3 atoms, 1,800 k-points): 45 s on 16 vCPUs (AMD EPYC)."]}}